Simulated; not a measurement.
{"formula": "Hg2GeSiAs4", "space_group": "I-4", "property": "point defect", "of": {"defect": "Al on Ge's site"}, "method": {"name": "r²SCAN+rVV10 supercell at one k-point, searched from several starting structures in PBEsol, corrected for its size, and set against HSE06's band edges", "program": "VASP 6.6.1, with our DFT code for the band edges and the permittivity, and pydefect 0.10.1 for the correction", "known_error": "Twenty-four acceptors' levels were 0.26 eV from measured ones on average, and mostly too deep; formation energies were 0.5 eV off for Schottky and Frenkel pairs, nearly all in halides, and a like calculation of neutral oxygen vacancies was 0.8 eV off; those tests had no host whose gap r²SCAN closes."}, "caution": "Some of these results are doubtful; see the notes after them.", "values": {"host_band_gap_eV": 0.09, "stable_charges": [0, -1], "transition_levels": [{"charges": "0/-1", "above_valence_band_eV": 0.04, "below_conduction_band_eV": 0.05, "kind": "shallow acceptor"}], "formation_energy_with_fermi_level_at_valence_band_top_eV": {"0": 0.37, "-1": 0.41}, "formation_energy_with_fermi_level_in_mid_gap_eV": 0.37, "growth_for_these_energies": {"favours_the_defect": "most", "chemical_potentials_from_elements_at_0_K_eV": {"Al": -1.22, "Ge": -0.18}, "in_equilibrium_with": ["the phases into which the crystal would decompose, in its place", "elemental As", "solid GeAs₂ from the Materials Project", "solid AlAs from the Materials Project"]}}, "structure": {"cell": {"a": 5.916, "c": 11.156}, "sites": [["Hg", "2a", 0, 0, 0], ["Hg", "2c", 0, 0.5, 0.25], ["Ge", "2b", 0, 0, 0.5], ["Si", "2d", 0, 0.5, 0.75], ["As", "8g", 0.2171, 0.2558, 0.6277]], "relaxed_in": "r²SCAN+rVV10", "starting_structure": "a calculated one from the Open Quantum Materials Database"}, "ground_state": {"method": "r²SCAN+rVV10", "program": "our DFT code", "energy_above_hull_meV_per_atom": 47, "magnetic_order": "none"}, "notes_on_the_results": {"notes": ["Charges from +1 to −1 were calculated, in a supercell of 48 atoms whose images lie 10.9 Å apart. There, at one mean-value k-point, away from Γ, VASP relaxed nine defect structures with PBEsol, and then, with r²SCAN+rVV10, the best at each charge that the defect held. A relaxation stops, often at its first step in the second functional, once it is predicted to gain under 4 meV more in the first or 8 meV in the second, and that gain is counted. One that runs out of steps may have up to 50 meV left. The size correction (after Kumagai and Oba) uses a static permittivity of 24, from our DFT code's perturbation theory with r²SCAN. That functional gives this crystal next to no gap, so the permittivity is a rough one, from a coarse k-mesh that avoids the points of high symmetry.", "Aligned by the mean electrostatic potential, HSE06's valence-band top lies 0.12 eV below r²SCAN+rVV10's, and its conduction-band bottom 0.05 eV below r²SCAN+rVV10's, whose gap is 0.02 eV with the supercell's settings. Since its bands meet or nearly do, r²SCAN+rVV10's edges needn't be the same states as HSE06's, so whatever rests on them is rough. Spin–orbit coupling is left out, and may narrow that gap by up to a few tenths of an eV. Unless it is said below, a deep level stays put while those edges move, so its depth changes by that edge's shift.", "The level (0/−1) is shallow: no deeper state of its hole was found by a search that began in PBEsol, and a hydrogen-like model with a calculated band mass of 1.7 free-electron masses binds it by roughly 0.04 eV.", "At a charge of −1, it has 4 As at 2.43 Å, where Ge had 4 As at 2.44 Å.", "These energies put the crystal 47 meV per atom above its competing phases of other formulas, so it is taken as level with them, which narrows the chemical potentials' range or fixes them.", "With the Fermi level at the valence-band top, the formation energy is 1.38 eV at a charge of +1. By these runs that charge is never stable, and in a larger cell the defect may not keep it.", "The level (0/−1) lies so near the conduction-band bottom that the charge −1 may not be stable. With so narrow a gap in r²SCAN the bands are far from parabolic, so the band mass is rough, and so is a shallow level's depth. Only the nearest neighbours are listed, so longer bonds may be left out.", "The remaining notes are on the crystal's structure and ground state.", "The ground state's bands, in r²SCAN+rVV10, touch or overlap only slightly, and that functional can close a real gap."]}, "run_times": {"this_property": ["Our DFT code, r²SCAN single point, 2 runs (8 atoms): 8 s (4×4×4 k-mesh) and 14 s (200 k-points) on 4 vCPUs (AMD EPYC).", "Our DFT code, r²SCAN single point with band energies, 5 runs (8 atoms): from 7 s (5×5×5 k-mesh, bands at 4 k-points) to 30 s (128 k-points, bands at 98 k-points) on 4 vCPUs (AMD EPYC), summing to 80 s.", "Our DFT code, r²SCAN single point with band energies (8 atoms, 128 k-points, bands at 545 k-points): 30 s on 16 vCPUs (AMD EPYC).", "Our DFT code, HSE06 single point with band energies, 4 runs (8 atoms, 75 k-points, bands at 3 k-points): 66 s to 1.8 min each on 16 vCPUs (AMD EPYC), summing to 5.3 min.", "Our DFT code, r²SCAN DFPT permittivity and Born charges with their ground state (8 atoms, 4×4×4 k-mesh): 3.0 min on 16 vCPUs (AMD EPYC).", "Our DFT code, r²SCAN DFPT Γ-point phonons with their ground state (8 atoms, 4×4×4 k-mesh): 11 min on 16 vCPUs (AMD EPYC).", "pydefect, finite-size charge corrections, 8 runs: 2 to 3 s each on 4 vCPUs (AMD EPYC), summing to 18 s.", "Its runs, timed or not, include those on the perfect crystal, and any on an element, but not those behind its hull of competing phases."]}}